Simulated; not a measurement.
{"formula": "C4H10I3NZr", "space_group": "P-1", "property": "refractive index and optical absorption", "method": {"name": "r²SCAN+rVV10 by independent particles, moved to HSE06's gap, without excitons, local fields, phonons or spin–orbit coupling", "program": "dft", "known_error": "In our tests on 54 crystals with direct gaps over 1.2 eV, it missed the refractive index measured below the gap by 3% on average, while Abbe numbers were about a quarter too high, and absorption near the edge was often only half the measured."}, "notes": ["Local fields would lower the index and the absorption most for light polarised perpendicular to its chains. If p, d or f levels of I form a band edge, spin–orbit coupling mixes them, which can brighten a weak or forbidden transition, though not one that parity forbids, and can shrink the spread between polarisations.", "The onsets share the error of HSE06's gap. In our tests on 150 semiconductors to which it gave 1 to 4 eV, HSE06 missed the measured gap by 0.3 eV on average, and was up to about 1 eV too narrow in ionic ones.", "Coordinates of k are in the reciprocal axes of the conventional cell.", "The remaining notes are on the crystal's structure and ground state.", "The gap in r²SCAN+rVV10 is typically 20 to 30% too narrow, by our tests."], "caution": "Some of these results are doubtful; see the notes after them.", "structure": {"cell": {"a": 7.07, "b": 7.464, "c": 11.616, "alpha": 88.6, "beta": 107.6, "gamma": 107.78}, "sites": [["N", "2i", 0.0712, 0.1563, 0.269], ["H", "2i", 0.0004, 0.3847, 0.1787], ["H", "2i", 0.0941, 0.6207, 0.6301], ["H", "2i", 0.0879, 0.597, 0.3583], ["H", "2i", 0.1739, 0.9455, 0.3601], ["H", "2i", 0.141, 0.1086, 0.4527], ["H", "2i", 0.1723, 0.4321, 0.4561], ["H", "2i", 0.2628, 0.4308, 0.2589], ["H", "2i", 0.4953, 0.1834, 0.3392], ["H", "2i", 0.463, 0.3548, 0.428], ["H", "2i", 0.5139, 0.1532, 0.4938], ["Zr", "2i", 0.1718, 0.9693, 0.8714], ["C", "2i", 0.0659, 0.4469, 0.3687], ["C", "2i", 0.1059, 0.3597, 0.2649], ["C", "2i", 0.1993, 0.0957, 0.3768], ["C", "2i", 0.4314, 0.2037, 0.4107], ["I", "2i", 0.04, 0.7723, 0.0757], ["I", "2i", 0.3472, 0.2307, 0.7259], ["I", "2i", 0.4581, 0.7567, 0.9107]], "relaxed_in": "r²SCAN+rVV10", "starting_structure": "a measured one from the Crystallography Open Database"}, "values": {"refractive_index_at_long_wavelengths": 1.99, "electronic_permittivity": 3.96, "refractive_index_at_589_nm": 2.09, "refractive_index_at_589_nm_by_polarisation": {"at 43° from b": 2.01, "at 10° from a": 2.11, "at 45° from c": 2.15}, "birefringence_at_long_wavelengths": 0.098, "birefringence_at_589_nm": 0.14, "abbe_number": 12, "onset_of_direct_absorption_at_1_per_μm_eV": 3.12, "onset_above_band_gap_eV": 0.21, "onset_of_direct_absorption_at_10_per_μm_eV": 3.53, "direct_absorption_at_589_nm_per_μm": 0, "efficiency_of_an_ideal_solar_cell_0.5_μm_thick_by_direct_absorption_percent": 4.0}, "ground_state": {"method": "r²SCAN+rVV10", "program": "dft", "energy_above_hull_meV_per_atom": 94, "magnetic_order": "none"}, "notes_on_the_results": {"notes": ["Every transition is moved up by 0.70 eV, which makes the least direct gap 2.91 eV, as in HSE06. That is also its band gap.", "The transition across r²SCAN+rVV10's least direct gap, at the zone-boundary point k = (0.5, 0, −0.5), is forbidden or nearly so: its Kane energy 2|p|²/m is under 0.01 eV. The first transition at that point whose mean Kane energy is 1 eV or more lies 1.28 eV higher.", "Some polarisation reaches 1 per μm at 2.94 eV, and each has done so by 3.18 eV. But they don't all reach it at once until 3.42 eV.", "Up to 10 eV, the mean ε₂, smoothed, has 7 peaks, of which the lowest in energy and the most prominent are 3.0 at 3.7 eV, 3.2 at 4.4 eV, 3.4 at 6.8 eV and 3.6 at 7.4 eV.", "Sunlight (AM1.5G) offers 2.4 mA/cm² above the band gap of 2.91 eV, of which a film 500 nm thick on a mirror, with no reflection at its front, absorbs 1.7. With only the radiative loss of a perfect absorber with that gap, a film's efficiency would be 4.0%.", "Spin–orbit coupling, which is left out, narrows the least direct gap by 0.09 eV, and may move the onsets by as much."]}, "run_times": {"this_property": ["HSE06 single point with band energies (38 atoms, 18 k-points, bands at 6 k-points): 35 s on 32 vCPUs (AMD EPYC).", "r²SCAN+rVV10 single point with independent-particle optics, 2 runs (38 atoms, 32 k-points): 33 s (1 k-point for the optics, 65 empty bands) and 6.9 min (127 empty bands) on 16 vCPUs (AMD EPYC).", "Together these used 2.3 vCPU-hours."]}}